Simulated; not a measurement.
{"title": "K dissolved in Nb₄N₃", "series": ["Guests in Nb₄N₃, on the Nb site", "K in conducting nitrides, on a metal's site"], "method": "Plane-wave PAW DFT in our DFT code, in a neutral periodic cell of the ideal crystal, of fixed size, at 0 K, with no zero-point energy or spin–orbit coupling. The learned potential PET-OMat-S 1.0 proposed starting structures, and gives none of the values. r²SCAN relaxed them with quicker settings: a 2×2×2 k-mesh, a smearing of 0.2 eV, coarser grids, larger cores for a host's late metals, and plane waves that fade out around 390 eV. r²SCAN's energies are single points at those structures, on a 6×6×6 mesh (interpolated from a coarser one) with that cutoff at 510 eV and a search for lower electronic and magnetic states, and are extrapolated from a smearing of 0.1 eV to none. PBEsol, RPBE and optB86b-vdW gave single points on the coarse mesh, with spin only where r²SCAN has moments and with those structures stretched to each one's own lattice, and take r²SCAN's correction for the mesh.", "definitions": "A solution energy is that of putting one guest atom in the crystal, and is positive where that costs energy. The guest comes from body-centred cubic K. A removed host atom goes to a reservoir at either of two limits. Each is where the host meets that pure element (body-centred cubic Nb; N₂ gas) or, if that comes first, where the other element's vacancies cost nothing. Each method has its own limits, which are named as in r²SCAN. These are outer bounds, which ignore antisites, the host's other compounds and any that the guest would form. A relaxation volume is by how much the defect would swell the crystal at a fixed shape (which the bulk modulus also assumes), from the cell's pressure. The strain energy is roughly what that swelling would take off the solution energy, and hasn't been taken off. A route's highest saddle includes the making of any vacancy, and so is its activation energy in equilibrium, along its easiest direction. Routes and sites that aren't listed aren't compared, and may be lower.", "known_errors": "These solution energies haven't been checked against measurements. In compounds, activation energies were on average 51% off the measured ones, and 9 of 10 were too high. That misses our mark for the values. In tests, a final mesh 1.6 times as dense moved 9 solution energies by 0.03 eV on average (0.9% of their size, and 0.06 eV at most). Cells of twice the size moved 15 solution energies by 0.05 eV on average (1.4% of their size, and 0.19 eV at most). VASP in our DFT code's place moved 9 solution energies by 0.01 eV on average (0.3% of their size, and 0.03 eV at most).", "doubts": ["Some of these results are doubtful; see the notes after them."], "host": {"name": "Nb₄N₃", "structure": "Nb₄N₃ type, which is rock salt with ordered vacancies on a quarter of the nitrogen sites", "space_group": "I4/mmm (139)", "r²SCAN lattice constants, Å": [4.396, 4.396, 8.615], "r²SCAN bulk modulus, GPa": 299, "supercell": "112 sites, at least 12.31 Å from their images", "formation energy, eV per atom": {"r²SCAN": -1.13, "PBEsol": -1.17, "RPBE": -0.84, "optB86b-vdW": -1.16}, "r²SCAN mean Bader charges, e": {"Nb": 1.36, "N": -1.82}, "r²SCAN chemical potentials, in eV from the pure elements'": {"Nb-rich (where N vacancies cost nothing)": {"Nb": -0.1, "N": -2.51}, "N-rich (where Nb vacancies cost nothing)": {"Nb": -1.73, "N": -0.34}}}, "sites": {"on the Nb site": {"solution energy, eV": {"against pure Nb": {"r²SCAN": 4.07, "PBEsol": 4.43, "RPBE": 4.38, "optB86b-vdW": 4.09}, "Nb-rich (where N vacancies cost nothing)": {"r²SCAN": 3.98, "PBEsol": 4.41, "RPBE": 4.3, "optB86b-vdW": 4.07}, "N-rich (where Nb vacancies cost nothing)": {"r²SCAN": 2.35, "PBEsol": 2.37, "RPBE": 2.93, "optB86b-vdW": 2.06}}, "agreement": "r²SCAN, PBEsol, RPBE and optB86b-vdW put its value against pure Nb from 4.07 to 4.43 eV, a spread of 9% of r²SCAN's value.", "in r²SCAN": {"guest's nearest atoms' distances, Å": {"N": [2.37, 2.37, 2.37, 2.37, 2.52], "Nb": [2.99, 2.99, 2.99, 2.99]}, "guest's Bader charge, e": 0.59, "guest's Bader volume, Å³": 12.1, "guest's moment, μB": 0.0, "relaxation volume, Å³": 6.8, "those distances in the perfect crystal, Å": {"N": [2.2, 2.2, 2.2, 2.2, 2.23]}, "guest's distance from the site, Å": 0.21, "largest move of a host atom, Å": 0.16, "strain energy of the fixed cell, eV": 0.03, "atoms around the guest (x y z from it, Å)": "N 2.35 0.00 0.29; N 0.00 -2.35 0.29; N -2.35 0.00 0.29; N 0.00 2.35 0.29; N 0.00 0.00 2.52; Nb -2.32 0.00 -1.89; Nb 0.00 2.32 -1.89; Nb 0.00 -2.32 -1.89; Nb 2.32 0.00 -1.89; Nb -2.20 2.20 0.38; Nb -2.20 -2.20 0.38; Nb 2.20 2.20 0.38; Nb 2.20 -2.20 0.38; Nb -2.18 0.00 2.42; Nb 0.00 2.19 2.42; Nb 2.19 0.00 2.42; Nb 0.00 -2.18 2.42", "each Wyckoff site's energy over the lowest, with the quicker settings, eV": [["4c", 1.17], ["4e", 0.0]]}}}, "compared": {"Nb-rich (where N vacancies cost nothing)": {"each route's highest saddle over the guest on its lowest site, eV": {"by Nb vacancies": {"r²SCAN": 5.15, "PBEsol": 5.66, "RPBE": 4.64, "optB86b-vdW": 5.42}}}, "N-rich (where Nb vacancies cost nothing)": {"each route's highest saddle over the guest on its lowest site, or in a pair with a vacancy where that lies lower, eV": {"by Nb vacancies": {"r²SCAN": 3.62, "PBEsol": 3.8, "RPBE": 3.52, "optB86b-vdW": 3.62}}, "such a pair's depth under the lowest site, with its vacancy paid for and with no clusters, eV": {"on Nb sites": {"r²SCAN": 0.1, "PBEsol": 0.18, "RPBE": 0.26, "optB86b-vdW": 0.2}}}}, "notes_on_the_results": {"doubts": ["The route by Nb vacancies has doubts, which its own record lists."]}, "run_times": ["r²SCAN relaxation of the perfect supercell, in our DFT code (112 atoms): 61 s on 16 vCPUs (AMD EPYC).", "r²SCAN single points at the full cutoff, on the fine mesh with a search for lower electronic states, and on the coarse mesh, in our DFT code (112 atoms): 877 s on 16 vCPUs (AMD EPYC).", "single points in PBEsol, RPBE, optB86b-vdW, in our DFT code (112 atoms): 143 s on 8 vCPUs (AMD EPYC).", "relaxations of a reference crystal or molecule in each functional, in our DFT code, 8 runs (1 to 7 atoms): 7 to 106 s each on 8 vCPUs (AMD EPYC).", "a search for single sites' forms with the learned potential PET-OMat-S 1.0, which only proposes structures (112 atoms): 83 s on 4 vCPUs (AMD EPYC).", "r²SCAN relaxations of one site, in our DFT code (112 atoms): 179 s on 8 vCPUs (AMD EPYC 9755).", "r²SCAN single points at the full cutoff, on the fine mesh with a search for lower electronic states, and on the coarse mesh, in our DFT code (112 atoms): 44 s on one H100.", "single points in PBEsol, RPBE, optB86b-vdW, in our DFT code (112 atoms): 16 s on one H100."]}